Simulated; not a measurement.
{"formula": "HfTi2Al", "space_group": "Cmcm", "property": "electric field gradients and quadrupole couplings", "method": {"name": "r²SCAN", "program": "dft", "known_error": "In our tests on 74 crystals, none a known magnet or with a U, 83 quadrupole couplings lay typically 10% from the measured ones, but small ones can be far off, and in four salts with nearly degenerate d orbitals Fe's Mössbauer splittings were mostly 1.6 to 3 times too large."}, "notes": ["The gradients are for atoms at rest. Vzz is the tensor's principal value of largest size. A coupling is the size of eQVzz/h, for the isotope's tabulated quadrupole moment Q (Stone, IAEA, INDC(NDS)-0833, 2021).", "Spin–orbit coupling is left out, which can move the gradients at and beside Hf. In our tests it moved some heavy elements' by next to nothing, and Bi's in Bi₂Se₃ by over half.", "The gradients are those of the magnetic state, whose order, uneven filling of the orbitals or slight distortion can give a site a gradient or an asymmetry that the structure's symmetry forbids. Where it makes a site's atoms differ, the largest is given. An NQR line leaves out the hyperfine field of that order, which would split it."], "caution": "Some of these results are doubtful; see the notes after them.", "structure": {"cell": {"a": 5.909, "b": 10.211, "c": 4.744}, "sites": [["Hf", "4c", 0, 0.166, 0.25], ["Ti", "8g", 0.2345, 0.4191, 0.25], ["Al", "4c", 0, 0.6664, 0.25]], "relaxed_in": "r²SCAN", "starting_structure": "a calculated one from the Open Quantum Materials Database"}, "values": {"sites": {"Hf": {"Vzz_1e21_V_per_m2": -6.73, "asymmetry": 0.63, "isotope": "177Hf", "quadrupole_coupling_size_MHz": 548, "highest_NQR_line_MHz": 113}, "Ti": {"Vzz_1e21_V_per_m2": -2.24, "asymmetry": 0.48, "isotope": "49Ti", "quadrupole_coupling_size_MHz": 13.4, "highest_NQR_line_MHz": 2.8}, "Al": {"Vzz_1e21_V_per_m2": 0.08, "asymmetry": 0.46, "Vzz_axis": "along b", "isotope": "27Al", "quadrupole_coupling_size_MHz": 0.284, "highest_NQR_line_MHz": 0.082}}}, "ground_state": {"method": "r²SCAN", "program": "dft", "energy_above_hull_meV_per_atom": 14, "magnetic_order": "antiferromagnetic", "kind_of_order_is_decided_in_this_method": false}, "notes_on_the_results": {"notes": ["By Löwdin's projections, Al's p orbital along the axis of Vzz holds 0.90 electrons, and the two across it 0.89 each on average. These counts move charge from anions to cations, so they compare only between sites with like neighbours, and to about 0.03 electron. In our tests an imbalance of under 0.2 electron followed the gradient poorly.", "At Hf and Ti, a coarser mesh of k-points may change the gradient by up to a quarter, or by 0.04 × 10²¹ V/m² where it is small.", "The remaining notes are on the crystal's structure and ground state.", "The magnetic order is undecided, since the lowest states are too close to rank with confidence. Only some starts reach its moments, and DFT often gives such a metal moments that the real one lacks, so this one's may not be real."]}, "run_times": {"this_property": ["r²SCAN single point with electric field gradients, 2 runs (8 atoms, spin-polarised): 1.7 min (1,280 k-points) and 2.8 min (2,808 k-points) on 16 vCPUs (AMD EPYC).", "r²SCAN single point (8 atoms, 672 k-points, spin-polarised): 72 s on 16 vCPUs (AMD EPYC).", "Together these used 91 vCPU-minutes."]}}